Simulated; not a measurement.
{"formula": "C30H22Cl4CuN8O4", "space_group": "P-1", "property": "band gap and magnetic moments under pressure", "method": {"name": "r²SCAN+rVV10, from cells of slightly less and more volume with the shape and atoms relaxed, at 0 K", "program": "dft", "known_error": "In our tests of r²SCAN on nine mostly stiff crystals without moments, the gap's dE/d ln V was on average 1.0 eV from the measured one and its dE/dP 7 meV per GPa, though a soft crystal's error per GPa can be many times that, and those tests say nothing of a magnet's slopes."}, "notes": ["Its molecules, chains or layers are only weakly bound to one another, so the modulus, and any slope per GPa, is rough.", "The remaining notes are on the crystal's structure and ground state.", "Without a U, the gap in r²SCAN+rVV10 of a compound with moments on an open d shell can be several times too narrow.", "r²SCAN+rVV10 can choose the wrong magnetic order, or give one to a crystal that really has none."], "caution": "Some of these results are doubtful; see the notes after them.", "values": {"gap_slope_with_pressure_meV_per_GPa": -76.5, "gap_slope_with_log_volume_eV": 0.95, "least_direct_gap_slope_with_log_volume_eV": 1.56, "log_moment_slope_with_log_volume": null, "hydrostatic_bulk_modulus_GPa": 12.5}, "structure": {"cell": {"a": 7.495, "b": 7.932, "c": 13.002, "alpha": 75.54, "beta": 89.95, "gamma": 74.61}, "sites": [["Cu", "1a", 0, 0, 0], ["C", "2i", 0.0294, 0.9948, 0.7045], ["C", "2i", 0.0459, 0.9071, 0.3969], ["C", "2i", 0.089, 0.0314, 0.214], ["C", "2i", 0.1447, 0.379, 0.3474], ["C", "2i", 0.1631, 0.622, 0.0863], ["C", "2i", 0.1816, 0.5919, 0.9812], ["C", "2i", 0.2375, 0.8416, 0.4181], ["C", "2i", 0.2388, 0.5119, 0.28], ["C", "2i", 0.2797, 0.9587, 0.2324], ["C", "2i", 0.3052, 0.4316, 0.9662], ["C", "2i", 0.3223, 0.3972, 0.8586], ["C", "2i", 0.3547, 0.8678, 0.3353], ["C", "2i", 0.4009, 0.338, 0.16], ["C", "2i", 0.4144, 0.3115, 0.0535], ["C", "2i", 0.4407, 0.837, 0.9567], ["O", "2i", 0.0586, 0.7624, 0.1042], ["O", "2i", 0.5028, 0.2387, 0.2371], ["N", "2i", 0.0133, 0.1324, 0.1092], ["N", "2i", 0.0867, 0.71, 0.8922], ["N", "2i", 0.2623, 0.489, 0.1712], ["N", "2i", 0.3182, 0.9577, 0.9638], ["H", "2i", 0.01, 0.391, 0.3101], ["H", "2i", 0.0434, 0.117, 0.5387], ["H", "2i", 0.1234, 0.4095, 0.4247], ["H", "2i", 0.1782, 0.9399, 0.7212], ["H", "2i", 0.1569, 0.6504, 0.2713], ["H", "2i", 0.2305, 0.2399, 0.3606], ["H", "2i", 0.2165, 0.3321, 0.8441], ["H", "2i", 0.302, 0.5223, 0.7962], ["H", "2i", 0.37, 0.9778, 0.1681], ["H", "2i", 0.3764, 0.494, 0.3156], ["H", "2i", 0.4562, 0.304, 0.8538], ["Cl", "2i", 0.3271, 0.7334, 0.5466], ["Cl", "2i", 0.4078, 0.2116, 0.6409]], "relaxed_in": "r²SCAN+rVV10", "starting_structure": "a measured one from the Crystallography Open Database"}, "ground_state": {"method": "r²SCAN+rVV10", "program": "dft", "energy_above_hull_meV_per_atom": 329, "band_gap_eV": 1.33, "magnetic_order": "ferromagnetic", "kind_of_order_is_decided_in_this_method": false}, "notes_on_the_results": {"notes": ["With 2% less and more volume (steps of 0.02 in ln V), and the shape and atoms relaxed, in the same magnetic order, the pressure changes by +0.28 and −0.22 GPa, which is a bulk modulus of 12.5 GPa. Each 1% of volume changes a by 0.35%, b by 0.35% and c by 0.47%, and the angles too.", "The r²SCAN+rVV10 gap changes by −21 meV when squeezed and by +17 meV when stretched, so dE/d ln V is 0.95 eV and dE/dP is −76.5 meV per GPa.", "The least direct gap changes by −33 meV when squeezed and by +29 meV when stretched, so its dE/d ln V is 1.56 eV and its dE/dP is −125.0 meV per GPa.", "The moments are too weak for a slope, at 0.018 μB per atom. From the squeezed cell to the stretched one, the integral of the spin density's size is 0.018, 0.018 and 0.018 μB per atom.", "A slope of under 1 eV in the volume is within the method's error, so even its sign is unsure.", "The remaining notes are on the crystal's structure and ground state.", "Its volume ends 7% smaller than in the measured structure from which it began. The calculation leaves out thermal and zero-point expansion.", "The magnetic order is undecided, since the lowest states are too close to rank with confidence. The spins lie 7.5 Å or more apart and hardly couple, so they would be paramagnetic at all but the lowest temperatures."]}, "run_times": {"this_property": ["r²SCAN+rVV10 relaxation in a fixed cell, 11 runs (69 atoms, 75 k-points, spin-polarised): from 1.8 min (1 step) to 5.7 min (11 steps) on 16 vCPUs, summing to 41 min.", "r²SCAN+rVV10 single point with band energies, 3 runs (69 atoms, 75 k-points, spin-polarised): from 71 s (bands at 38 k-points) to 75 s (bands at 39 k-points) on 16 vCPUs (AMD EPYC), summing to 3.7 min.", "Together these used 12 vCPU-hours."]}}